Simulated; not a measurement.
{"formula": "Sc3FeCo2", "space_group": "P4/mmm", "property": "Bader charges", "method": {"name": "r²SCAN, with Bader's analysis of the density", "program": "our DFT code", "known_error": "In our tests on over 100 crystals, our DFT code's and VASP's mean charges of an element differed by 0.01 e in the median, and by about 0.3 e at most, in perchlorates, where our DFT code's match a calculation with all the electrons."}, "notes": ["A Bader charge is not an oxidation state: in a salt it's usually smaller, and in an alloy it also counts how the atoms share the space.", "Our own script averages the atoms' charges, and gives any maximum of the density on a bond between two like atoms of a non-metal or metalloid to those atoms.", "Electrons between the atoms, as in an electride, count as an atom's unless the density has a maximum there.", "The remaining notes are on the crystal's structure and ground state.", "r²SCAN puts the magnetic metals Cr, Fe and Co too low in energy beside many of their compounds, so one that has been made can seem unstable, most of all where that element is among its competing phases.", "r²SCAN can give a metal moments that are too large, or that the real one lacks, and can choose the wrong order."], "structure": {"cell": {"a": 3.134, "c": 9.849}, "sites": [["Sc", "1a", 0, 0, 0], ["Sc", "2g", 0, 0, 0.3175], ["Fe", "1d", 0.5, 0.5, 0.5], ["Co", "2h", 0.5, 0.5, 0.1615]], "relaxed_in": "r²SCAN", "starting_structure": "a calculated one from the Alexandria database"}, "values": {"mean_charges_e": {"Sc": 1.4, "Fe": -1.21, "Co": -1.5}, "mean_basin_volumes_Å3": {"Sc": 11.1, "Fe": 22.5, "Co": 20.6}}, "ground_state": {"method": "r²SCAN", "program": "our DFT code", "energy_above_hull_meV_per_atom": 82, "magnetic_order": "ferromagnetic"}, "run_times": {"this_property": ["Our DFT code, r²SCAN single point with Bader charges (6 atoms, 1,024 k-points, spin-polarised): 66 s on 4 vCPUs (Intel Xeon)."]}}